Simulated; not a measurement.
{"formula": "HfFeAs", "space_group": "P4/nmm", "property": "plasma frequency and Fermi velocity", "method": {"name": "r²SCAN", "program": "The DFT code and BoltzTraP2 26.3.1", "known_error": "In our tests on 28 metals, its plasma frequencies missed the measured ones by 13% in the median and were mostly too high, most of all in the magnets Fe and FeSn, at 1.7 and 2.6 times the measured."}, "notes": ["BoltzTraP2 interpolated the bands from 1755 irreducible k-points. The sums over the Fermi surface are at 300 K, without spin–orbit coupling. The plasma frequency is Drude's, unscreened. All electrons are taken to have one mean free path λ, which isn't calculated. Correlations that make electrons heavier are left out.", "These are the figures of the magnetic order that is given, and can change much with that order.", "The remaining notes are on the crystal's structure and ground state.", "r²SCAN puts the magnetic metals Cr, Fe and Co too low in energy beside many of their compounds, so one that has been made can seem unstable, most of all where that element is among its competing phases.", "In square sheets of Fe in tetrahedra, r²SCAN gives moments that are too large, and often a gap. Real crystals with such sheets are mostly metals, with smaller moments or, as in FeSe and LiFeAs, no magnetic order.", "r²SCAN can give a metal moments that are too large, or that the real one lacks, and can choose the wrong order."], "structure": {"origin_choice": 2, "cell": {"a": 3.68, "c": 6.962}, "sites": [["Hf", "2c", 0.25, 0.25, 0.3583], ["Fe", "2a", 0.75, 0.25, 0], ["As", "2c", 0.25, 0.25, 0.7537]], "relaxed_in": "r²SCAN", "starting_structure": "a calculated one from the Alexandria database"}, "values": {"plasma_frequency_eV": 2.37, "rms_fermi_velocity_1e5_m_per_s": 3.29, "resistivity_times_mean_free_path_1e-16_ohm_m2": 30.4, "lowest_plasma_frequency_eV": 2.14, "highest_plasma_frequency_eV": 2.48, "resistivity_times_mean_free_path_along_best_axis_1e-16_ohm_m2": 28.1, "resistivity_times_mean_free_path_along_worst_axis_1e-16_ohm_m2": 36.1}, "ground_state": {"method": "r²SCAN", "program": "dft", "energy_above_hull_meV_per_atom": 86, "magnetic_order": "antiferromagnetic"}, "notes_on_the_results": {"notes": ["The plasma frequency is 2.48 eV in the ab plane and 2.14 along c, with a root mean square of 2.37. On their own k-mesh, these sums have 0.31 states per eV and atom at the Fermi level.", "The resistivity times λ is 28.1 × 10⁻¹⁶ Ω m² in the ab plane and 36.1 along c, with a harmonic mean of 30.4."]}, "run_times": {"this_property": ["r²SCAN single point with band energies, 12 runs (12 atoms, 484 k-points, spin-polarised): from 18 s (bands at 56 k-points) to 88 s (bands at 320 k-points) on 16 vCPUs, summing to 9.0 min.", "BoltzTraP2, band interpolation and Boltzmann transport, 5 runs (12 atoms, 16 bands): from 3 s (56 irreducible k-points) to 24 s (1,755 irreducible k-points) on 4 vCPUs, summing to 42 s.", "Together these used 2.5 vCPU-hours."]}}